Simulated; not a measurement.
{"formula": "Mn2RhIr9", "space_group": "P4/mmm", "property": "magnetocrystalline anisotropy and orbital moments", "method": {"name": "r²SCAN with spin–orbit coupling, in the projected form, by second variation, summed by tetrahedra", "program": "dft", "known_error": "On 20 ferromagnetic metals in our tests, given their measured structures and orders, it had the measured easy direction for 16 and the anisotropy constant within a factor of two for 10, but another order can reverse its sign. r²SCAN has no unique form for spins that can tilt. On 60 random magnets with small cells, in the DFT code but with smearing, older PAW data and coarser k-meshes, the spin–orbit part in its multicollinear form, which we trust less, differed from the projected form's by a median of 21%, and had the other sign for 6. In the projected form, second variation came within 10% of self-consistent runs for 56 of the 58 of those that had both."}, "notes": ["With so heavy an element, second variation can be a third off a self-consistent result.", "The anisotropy is for 0 K, and includes the dipolar energy. We haven't tested the orbital moments against measurements.", "An element's sites are numbered as they come in the structure.", "The remaining notes are on the crystal's structure and ground state.", "r²SCAN can give a metal moments that are too large, or that the real one lacks, and can choose the wrong order."], "structure": {"cell": {"a": 3.822, "c": 11.48}, "sites": [["Mn", "2g", 0, 0, 0.3335], ["Rh", "1a", 0, 0, 0], ["Ir", "1c", 0.5, 0.5, 0], ["Ir", "2e", 0, 0.5, 0.5], ["Ir", "2h", 0.5, 0.5, 0.3341], ["Ir", "4i", 0, 0.5, 0.1668]], "relaxed_in": "r²SCAN", "starting_structure": "a calculated one from the Alexandria database"}, "values": {"anisotropy_constant_MJ_per_m3": -10.1, "anisotropy_energy_meV_per_magnetic_atom": -5.3, "easy_plane_at_right_angles_to": "c", "direction_is_clear_of_the_k_point_error": true, "orbital_moments_μB": {"spins along c": {"Mn": 0.08, "Ir3": 0.093, "Ir4": 0.053}, "spins along a": {"Mn": 0.094, "Ir3": 0.062, "Ir4": 0.079}}}, "ground_state": {"method": "r²SCAN", "program": "dft", "energy_above_hull_meV_per_atom": 23, "magnetic_order": "antiferromagnetic"}, "notes_on_the_results": {"notes": ["In the calculated order, spins are opposed in 1/5 of the Mn–Mn pairs at 3.82 Å and in half at 5.41 Å. The real crystal's pattern can be another.", "Spin–orbit coupling is added to the collinear state by second variation. In r²SCAN the spin moments within atomic spheres are Mn ±3.40, Ir3 ±0.09, Ir4 ±0.19 μB.", "The spins lie in the plane at right angles to c. Along c they cost 5.30 meV per magnetic atom more, so K = −10.12 MJ/m³, to within about 0.35 from the k-points and how they are summed.", "In meV per magnetic atom, the energy along a less that along c is made of −5.00 from spin–orbit coupling in second variation with smearing, −0.24 from removing the smearing and −0.06 from the dipolar fields between the atoms (without a sample's shape). Half the change in each element's spin–orbit energy is Mn +0.11, Rh +0.81, Ir −3.92. That splits what two elements cause together equally between them, and would add up to the first part if second order were exact. Here the shares add up to −3.00, which is far from it, so they are at best a rough guide to which element causes the anisotropy.", "Orbital moments are means over a site's atoms, projected on orthogonalised (Löwdin) atomic orbitals, in second variation, and positive where parallel to the atom's spin.", "The dipolar part is summed over the spin density of the run without spin–orbit coupling. It leaves out each atom's field on itself, taking an atom to be all the points that lie nearest to it.", "In its projected form, r²SCAN sees the spin density only along the direction that is being tested, so a tilt of the spins away from that direction has no exchange field.", "The finest k-mesh has 2,304 points. The directions' energies are summed on it by tetrahedra, which have no smearing but converge more slowly with the k-mesh. The density, the spin and orbital moments and the elements' shares have a Gaussian smearing of 0.1 eV. The PAW data and the cutoff, of 627 eV, are the defaults of the DFT code."]}, "run_times": {"this_property": ["r²SCAN single point (12 atoms, 288 k-points, spin-polarised): 34 s on 8 vCPUs (Intel Xeon).", "NumPy and SciPy, dipolar sum over the spin density: 5 s on 8 vCPUs (Intel Xeon).", "r²SCAN single point with force-theorem magnetic anisotropy, continued from the converged state (12 atoms, 288 k-points, 2,304-point k-mesh for the non-self-consistent bands, spin-polarised): 5.3 min on 8 vCPUs (Intel Xeon).", "Together these used 48 vCPU-minutes."]}}